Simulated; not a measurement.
{"formula": "TlCeMgBr6", "space_group": "P-31c", "property": "effective masses", "method": {"name": "r²SCAN+U without spin–orbit coupling or phonons, as the bare bands' conductivity masses, averaged over each edge's carriers at 300 K", "program": "The DFT code and BoltzTraP2 26.3.1"}, "notes": ["A carrier's mass is the harmonic mean over directions.", "The distance to the next band is the least at one k-point, among the states within 0.1 eV of the edge.", "A density-of-states mass is that of one band with both spins which would hold as many carriers.", "Spin–orbit coupling on its heavy atoms can change the masses markedly.", "The moments are held in their order, which a real crystal may have lost at 300 K. Another order, even of nearly the same energy, can halve or double a heavy mass.", "Values are capped at 50 mₑ. A heavier mass is only rough, and the interpolation's noise can make it far too light.", "These masses can depend strongly on the U, and with the same U two codes differed by a quarter in one of our tests. Real carriers in such a crystal may hop as small polarons, which are left out.", "The remaining notes are on the crystal's structure and ground state.", "In our tests on UO₂, CeO₂ and CeF₃, the gap in r²SCAN+U was about 1 to 3 eV too narrow (against the measured gaps in Chen and Kaltsoyannis, J. Phys. Chem. C 126, 11426, 2022; Lukens et al., Chemical Science, 2023; and Itoh et al., Journal of Luminescence, 2009).", "r²SCAN+U can choose the wrong magnetic order, or give one to a crystal that really has none."], "caution": "Some of these results are doubtful; see the notes after them.", "structure": {"cell": {"a": 7.298, "c": 14.202}, "sites": [["Tl", "2b", 0, 0, 0], ["Ce", "2c", "1/3", "2/3", 0.25], ["Mg", "2d", "2/3", "1/3", 0.25], ["Br", "12i", 0.024, 0.3801, 0.6379]], "relaxed_in": "r²SCAN+U (U = 1 eV on Ce)", "starting_structure": "a calculated one from the Alexandria database"}, "values": {"electron_mass_mₑ": "over 50", "electron_masses_by_direction_mₑ": {"in the ab plane": "over 50", "along c": "over 50"}, "electron_density_of_states_mass_mₑ": 30, "effective_density_of_conduction_states_at_300_K_per_cm3": 4e+21, "conduction_bottom_at": "M", "distance_to_the_next_conduction_band_of_its_spin_eV": 0.0, "distance_to_the_conduction_bottom_of_the_other_spin_eV": 0.85, "hole_mass_mₑ": "over 50", "hole_masses_by_direction_mₑ": {"in the ab plane": "over 50", "along c": "over 50"}, "hole_density_of_states_mass_mₑ": 23, "effective_density_of_valence_states_at_300_K_per_cm3": 2.8e+21, "valence_top_at": "M", "distance_to_the_next_valence_band_of_its_spin_eV": 0.0, "distance_to_the_valence_top_of_the_other_spin_eV": 0.77}, "ground_state": {"method": "r²SCAN+U", "program": "dft", "energy_above_hull_meV_per_atom": 41, "magnetic_order": "ferromagnetic", "kind_of_order_is_decided_in_this_method": false}, "notes_on_the_results": {"notes": ["Electrons, whose edge lies at M: 180 mₑ in the ab plane and 580 along c, with a harmonic mean of 230. Their density-of-states mass, that of one band with both spins which would hold as many carriers as all their valleys do, is 29.6 mₑ. At the edge's own wavevector, the next band of its spin lies 0.01 eV higher. Among the states within 0.1 eV of the edge, that vertical distance falls to zero. The other spin's edge lies about 0.85 eV higher.", "Holes, whose edge lies at M: 7900 mₑ in the ab plane and 6000 along c, with a harmonic mean of 7200. Their density-of-states mass, that of one band with both spins which would hold as many carriers as all their valleys do, is 23.4 mₑ. Two bands of one spin meet at the edge, to within 5 meV. The other spin's edge lies about 0.77 eV lower.", "HSE06 puts the valence top at Γ, so the holes' masses may differ from these.", "The gap of these bands, 2.13 eV, is well under HSE06's, 4.50, so their edges may be other states than the real ones, or have other shapes.", "The conduction band may be cerium's 4f, which r²SCAN misplaces.", "The interpolation failed our checks on a uniform k-mesh of 108 points, so these masses are from one of 256, with any finer points near the band edges.", "A check of the slopes at some points suggests that the interpolation makes the holes about 7% too light.", "The remaining notes are on the crystal's structure and ground state.", "The magnetic order is undecided, since the lowest states are too close to rank with confidence. The spins lie 7.3 Å or more apart and hardly couple, so they would be paramagnetic at all but the lowest temperatures."], "on_the_method": {"known_error": "We have no test on magnets or on bands as narrow as its electrons' and holes', whose masses depend strongly on the functional and the U, and whose real carriers often hop as small polarons."}}, "run_times": {"this_property": ["r²SCAN+U single point with band energies, 9 runs (18 atoms, 75 k-points, spin-polarised): from 24 s (bands at 1 k-point) to 3.1 min (bands at 320 k-points) on 16 vCPUs (Intel Xeon), summing to 15 min.", "BoltzTraP2, band interpolation and Boltzmann transport, 2 runs (18 atoms, 8 bands): 3 s (17 irreducible k-points) and 4 s (35 irreducible k-points) on 4 vCPUs (AMD EPYC).", "Together these used 3.9 vCPU-hours."]}}